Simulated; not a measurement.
{"formula": "LaPd2Sn2", "space_group": "P2_1/m", "property": "optical response and colour of a metal", "method": {"name": "r²SCAN", "program": "dft", "known_error": "In our tests on 21 metals, its reflectance near 633 nm missed the measured one by 4 percentage points in the median, but by 19 to 28 in copper, TiN and AuAl₂, and in an earlier test by 38 in VN."}, "notes": ["The spectrum is that of independent particles, without local fields or spin–orbit coupling. The free electrons' damping isn't calculated, but taken as 0.1 eV. The transitions between bands are smeared by 0.1 eV, and their lifetimes, which would smooth peaks and dips, are left out.", "A reflectance is a flat surface's at normal incidence, and the colour is that of its mirror reflection in daylight. They and ε are means over polarisations. The film is free-standing and has that mean ε, and the sunlight is AM1.5G. The sphere is far smaller than the wavelength, and a value for a range is a mean over photon energy. The dip is the lowest clear local minimum from 390 to 750 nm, and its place is only rough.", "r²SCAN misplaces the f levels of La, so the transitions from or to them are unreliable.", "The lowest plasmon is taken as the first energy at which ε₁ rises through zero with an ε₂ under 2, or under 5 if that zero is sharp. The strongest peak of energy loss can lie far higher. Over 8 eV ε₁ often grazes zero, so the plasmon can be many eV wide, and another zero could have counted. Its energy hasn't been tested against measurement."], "structure": {"cell": {"a": 4.653, "b": 4.635, "c": 10.566, "beta": 91.2}, "sites": [["La", "2e", 0.2397, 0.25, 0.244], ["Pd", "2e", 0.2564, 0.25, 0.6287], ["Pd", "2e", 0.7867, 0.25, 0.0009], ["Sn", "2e", 0.2778, 0.25, 0.877], ["Sn", "2e", 0.7506, 0.25, 0.5002]], "relaxed_in": "r²SCAN", "starting_structure": "a calculated one from the Alexandria database"}, "values": {"unscreened_plasma_energy_of_free_electrons_eV": 4.58, "least_unscreened_plasma_energy_over_polarisations_eV": 3.62, "polarisation_of_plasmon_and_onset": "in the direction in which the crystal conducts best", "lowest_plasmon_eV": 12.27, "interband_onset_eV": null, "reflectance_percent": {"450 nm": 31, "550 nm": 53, "633 nm": 57, "650 nm": 57}, "permittivity_at_633_nm": {"ε1": -6.1, "ε2": 14}, "dip_in_reflectance": {"wavelength_nm": 450, "reflectance_percent": 31}, "interband_ε2": {"0.5 eV": 68, "0.75 eV": 37, "1 eV": 24, "1.25 eV": 19, "1.5 eV": 16, "2 eV": 13, "3 eV": 9.2, "5 eV": 7.6}, "plasmonic_quality_−ε1/ε2_at_633_nm": 0.44, "colour_CIELAB": {"L*": 77, "a*": -1, "b*": 21, "C*": 21}, "sunlight_absorbed_by_an_opaque_piece_percent": 41, "daylight_through_a_10_nm_film_percent": 41, "width_of_hyperbolic_range_eV": 0.0, "absorption_of_a_small_sphere_in_water_um2_per_um3": {"400 to 700 nm": 24, "700 to 1350 nm": 6.9}, "mean_interband_ε2_from_800_to_2500_nm": 29}, "ground_state": {"method": "r²SCAN", "program": "dft", "energy_above_hull_meV_per_atom": 0, "magnetic_order": "none"}, "notes_on_the_results": {"notes": ["The free electrons' plasma energy is 4.58 eV (5.0 along b, 5.0 at 3° from a and 3.6 nearly perpendicular to the ab plane). The plasmon is given for light polarised in the direction in which the crystal conducts best. That polarisation's ε₁ first rises through zero at 2.67 eV, but with an ε₂ of 6.0 that is too damped to count as a plasmon. The lowest zero that is sharp, or has little loss, is the plasmon at 12.27 eV.", "Up to 8 eV, the mean ε₂ of the transitions between bands has a local peak of 11 at 3.4 eV. For light polarised in the direction in which the crystal conducts best, the ε₂ of the transitions between bands is already over 1 at 0.3 eV, the lowest energy that is looked at, so no onset is given. A clear window, in which it stays under 1 just above the plasmon, is looked for only where the plasmon lies under 5 eV.", "At 633 nm, by axis, ε is −8.0 + 16i nearly perpendicular to the bc plane, −8.0 + 16i along b and −2.2 + 9.1i at 3° from c. Depending on the polarisation, the reflectance runs from 46 to 62%, a contrast of 16 points.", "Between 0.5 and 5 eV, a small sphere of it in water absorbs with its most prominent peak at 2.52 eV, where its cross-section for each volume is 35 μm² per μm³ and ε is −2.5 + 6.3i for the polarisation that absorbs most. By 5 eV that cross-section has risen further, to 59. The sphere's plasmon needs ε₁ near −3.5 and a small ε₂.", "From 4.12 eV to 5.28 eV, ε₁ is negative for one polarisation and positive for another, and that is the widest of several such stretches. But to count as hyperbolic it has to be larger in size than ε₂ in both, and no such range is 0.05 eV wide. Within that stretch it comes nearest at 5.12 eV, where ε is −2.0 + 7.7i along c and 0.61 + 7.5i along b."]}, "run_times": {"this_property": ["r²SCAN single point with independent-particle optics (10 atoms, 252 k-points, 126-point k-mesh for the optics, 187 bands, k·p interpolation between the k-points): 1.9 min on 4 vCPUs (AMD EPYC)."]}}